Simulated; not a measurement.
{"material": "amorphous Hf₂Si₂O₅N₂", "defect": "Sn in place of Si", "method": "These results are calculated by density functional theory, in the hybrid HSE06 unless a key names another functional. The film is modelled by 6 periodic cells, with no surface, which were chosen from 12 for a low energy, a wide gap and few dangling bonds. First the learned potential PET-MAD-S 1.6 quenched them from the melt at about 70 K/ps, with springs to keep hot anions from pairing. r²SCAN then aged each by keeping whichever of over 100 local disturbances lowered it, and r²SCAN+rVV10 relaxed it to zero stress. Plain r²SCAN then relaxed its atoms once more. Each site is a random Si atom of a cell. The film only relaxes about the defect, and isn't melted or annealed with it, so an impurity that was there during growth may be bonded otherwise. Our plane-wave PAW DFT code relaxed each charge at fixed volume and spin, first in r²SCAN (500 eV) from distorted starts and from the neighbouring charges' structures, and then in HSE06 (450 eV) from the best of those, at Γ. Spin–orbit coupling and zero-point motion are left out. Charged cells have Kumagai and Oba's correction, and vertical levels that of Gake et al., both in our own code, with the film's dielectric constants from perturbation theory in r²SCAN, at Γ in one to three of its cells.", "known_error": "In our tests, mostly on vacancies, H and main-group guests in oxides and nitrides, a site's thermodynamic level in HSE06 moved by 0.05 eV in VASP at the same structures (root mean square), by 0.2 in a cell four times as large, and by 0.2 with 60% more starts, which moved a mean of six sites by 0.1. Most hardly moved, and a few by 1 eV or more. Those starts moved HSE06's vertical levels by 0.4 eV, and formation energies in both HSE06 and r²SCAN by 0.2, apart from two sites in Si₃N₄. Where we compared them, HSE06's gaps of such cells lay from about 1.5 eV under measured ones (SiO₂ and AlN) to about 1 over (Nb₂O₅), so whether a level near an edge is in a real film's gap isn't settled.", "check_against_measurements": "We found no measured level of an identified defect in an amorphous nitride. In HSE06, eleven vertical levels in amorphous oxides were 0.9 eV from measured absorption, photoemission and detrapping energies (root mean square), which misses our bar of 0.6, though an absorption also has the attraction that these leave out. The error in a change was 1.2 eV, against 2.1 for predicting none. HSE06's thermodynamic levels in two silicate glasses failed against redox potentials in melts: under 80% of pairs were in order, and changes were worse than predicting none. A melt compensates each charge and these cells don't, and the errors follow the defect's charge, by about 1 eV for each unit.", "definitions": "A level is the Fermi level at which two relaxed charges are equal in energy, whatever barrier lies between them. A vertical level keeps the atoms of its first charge, and has no attraction between electron and hole. Each method's edges are its own highest filled and lowest empty levels of the same cell with nothing added. They can be tail states, and they and the film's own traps can lie on the miscoordinated atoms that a fast quench leaves. U is the level at which a charge gains an electron less that at which it loses one. It is given only at sites where every carrier is on or beside the defect, and the spin on the Sn changes in both steps with no bond between anions made or broken, so its mean needn't be the difference of the mean levels. A carrier counts as spread if under about half of it lies in a sphere of 15 atoms' volume. So small a cell can't hold a shallow, hydrogen-like state. A state with no unpaired electron is spin-restricted. Each method has its own state of each charge, which is the lowest that it found, except that one with a spread carrier has to be 0.7 eV lower to count, and one with a carrier trapped elsewhere 0.5 eV. Charges that weren't tried can be lower, as the film itself can trap further carriers. A bond is any contact within 0.45 Å of the covalent radii's sum that no third atom bridges at over 80°. Formation energies have the Fermi level at the method's own valence edge, and exchange atoms with grey Sn and Si. They leave out what the glass itself gained, where undoing the defect shows a gain. If the Sn held all the change, its formal valence would be the charge plus 4. An atom's spin or share is that in its Voronoi cell.", "charges_tried": ["+1", "0", "−1", "−2"], "site": "1 of 6", "place_angstrom": [6.62, 3.7, 2.58], "bonds_of_the_Si_that_was_there_in_r2scan": "O at 1.60, O at 1.62, N at 1.68, O at 1.69 Å", "the_host_cells_atoms_by_number_of_bonds_in_r2scan": {"Hf": {"5": 2, "6": 12, "7": 4, "8": 2}, "N": {"3": 13, "4": 7}, "O": {"2": 14, "3": 32, "4": 4}, "Si": {"4": 19, "5": 1}}, "structure_before_relaxing_made_from_the_r2scan_host": {"lattice_angstrom": [[10.863, -0.011, -0.057], [-0.015, 11.334, -0.1], [-0.055, -0.101, 10.907]], "positions_angstrom": {"Hf1": [5.56, 5.99, 1.09], "Hf2": [10.49, 3.2, 0.88], "Hf3": [9.52, 10.22, 4.13], "Hf4": [1.74, 9.05, 3.22], "Hf5": [0.62, 1.36, 3.34], "Hf6": [0.44, 8.53, 8.6], "Hf7": [5.23, 2.88, 7.37], "Hf8": [8.93, 10.75, 7.78], "Hf9": [5.59, 2.89, 0.11], "Hf10": [8.07, 7.49, 9.51], "Hf11": [2.62, 6.98, -0.05], "Hf12": [9.38, 11.02, 0.49], "Hf13": [0.85, 6.94, 5.87], "Hf14": [4.26, 0.03, 8.98], "Hf15": [10.67, 5.39, 9.51], "Hf16": [6.47, 11.1, 5.69], "Hf17": [3.27, 2.99, 2.27], "Hf18": [4.59, 8.29, 8.82], "Hf19": [2.56, 3.46, 9.36], "Hf20": [7.2, 9.18, 2.26], "N21": [7.0, 2.75, 9.11], "N22": [5.1, 4.14, 2.03], "N23": [2.23, 5.58, 9.17], "N24": [4.67, 9.85, 10.13], "N25": [9.68, 6.85, 2.06], "N26": [2.04, 5.26, 6.29], "N27": [10.22, 7.36, 10.27], "N28": [6.91, 11.38, 7.78], "N29": [9.02, 3.53, 5.25], "N30": [5.99, 0.71, 10.44], "N31": [1.25, 2.93, 7.61], "N32": [9.37, 4.76, 0.18], "N33": [6.93, 4.03, 6.92], "N34": [4.03, 9.88, 7.51], "N35": [10.29, 5.86, 4.64], "N36": [5.71, 10.43, 1.79], "N37": [9.92, 0.91, 4.51], "N38": [3.99, 7.01, 7.16], "N39": [10.77, 8.49, 4.27], "N40": [1.44, 8.73, 6.78], "O41": [5.97, 8.06, 5.44], "O42": [4.52, 6.98, 10.51], "O43": [7.49, 5.12, 2.25], "O44": [2.63, 1.54, 3.88], "O45": [8.59, 0.45, 9.8], "O46": [7.48, 9.78, 0.13], "O47": [3.98, 4.35, 7.9], "O48": [4.36, 6.35, 4.48], "O49": [6.58, 3.48, 4.19], "O50": [6.21, 7.43, 2.85], "O51": [7.31, 10.29, 3.91], "O52": [8.21, 5.63, 8.79], "O53": [10.8, 1.52, 9.41], "O54": [7.52, 6.92, 0.5], "O55": [7.28, 5.79, 4.95], "O56": [7.12, 2.6, 1.53], "O57": [4.32, 2.18, 9.01], "O58": [5.87, 4.69, 10.51], "O59": [2.36, 0.46, 9.53], "O60": [0.76, 3.68, 10.27], "O61": [2.21, 8.35, 9.6], "O62": [2.5, 11.21, 5.72], "O63": [3.27, 2.7, 5.91], "O64": [0.99, 5.91, 0.66], "O65": [4.84, 1.06, 6.47], "O66": [6.5, 8.06, 8.6], "O67": [8.31, 7.91, 4.08], "O68": [3.19, 10.23, 2.58], "O69": [10.83, 6.69, 7.71], "O70": [9.93, 1.3, 1.49], "O71": [3.46, 3.32, 0.24], "O72": [1.38, 2.49, 1.76], "O73": [0.21, 10.65, 8.16], "O74": [9.12, 9.87, 2.11], "O75": [4.37, 1.33, 1.89], "O76": [9.16, 8.94, 8.51], "O77": [7.44, 1.4, 5.53], "O78": [3.6, 6.52, 1.88], "O79": [3.47, 8.83, 5.09], "O80": [0.75, 3.29, 4.92], "O81": [4.76, 11.59, 4.2], "O82": [8.56, 10.22, 5.97], "O83": [10.22, 3.71, 2.81], "O84": [2.68, 4.52, 3.42], "O85": [9.56, 3.7, 8.35], "O86": [0.22, 10.55, 10.66], "O87": [1.2, 8.28, 1.44], "O88": [1.98, 7.05, 3.89], "O89": [0.59, 10.74, 3.11], "O90": [9.6, 1.49, 7.09], "Si91": [9.81, 7.2, 3.74], "Si92": [3.15, 6.04, 3.4], "Si93": [1.84, 3.57, 6.14], "Si94": [4.4, 7.53, 5.61], "Si95": [0.8, 0.15, 9.53], "Si96": [2.78, 9.71, 6.39], "Si97": [9.0, 1.84, 5.51], "Si98": [4.45, 11.24, 2.57], "Si99": [10.89, 7.21, 0.93], "Si100": [6.84, 7.2, 4.36], "Si101": [10.59, 2.44, 8.05], "Si102": [8.58, 5.79, 1.21], "Si103": [3.05, 5.69, 7.61], "Si104": [5.96, 10.59, 0.13], "Si105": [7.14, 1.05, 9.25], "Si106": [7.87, 4.06, 8.36], "Si107": [10.3, 4.21, 4.35], "Si108": [3.53, 1.07, 5.26], "Si109": [7.45, 4.24, 5.35], "Sn110": [6.62, 3.7, 2.58]}}, "gap_in_hse06_ev": 4.63, "gap_in_r2scan_ev": 3.72, "levels": [{"charges": "+1/0", "above_valence_edge_in_hse06_ev": 0.88, "below_conduction_edge_in_hse06_ev": 3.76, "above_valence_edge_in_r2scan_ev": 0.35, "notes_on_hse06": ["Here a carrier lies mainly on the film's atoms beyond the defect's first neighbours at charge +1, in a trap that the film has anyway or that the defect made."]}, {"charges": "0/−1", "above_valence_edge_in_hse06_ev": 1.77, "below_conduction_edge_in_hse06_ev": 2.86, "above_valence_edge_in_r2scan_ev": 1.2}, {"charges": "−1/−2", "above_valence_edge_in_hse06_ev": 1.21, "below_conduction_edge_in_hse06_ev": 3.42, "above_valence_edge_in_r2scan_ev": 0.72}, {"charges": "0/−2", "above_valence_edge_in_hse06_ev": 1.49, "below_conduction_edge_in_hse06_ev": 3.14, "above_valence_edge_in_r2scan_ev": 0.96}], "vertical_levels": [{"from_charge": "0", "to_charge": "−1", "above_valence_edge_in_hse06_ev": 3.86, "below_conduction_edge_in_hse06_ev": 0.77}, {"from_charge": "−1", "to_charge": "0", "above_valence_edge_in_hse06_ev": -0.09, "below_conduction_edge_in_hse06_ev": 4.72, "notes_on_hse06": ["Here it lies within the valence band."]}, {"from_charge": "−1", "to_charge": "−2", "above_valence_edge_in_hse06_ev": 2.39, "below_conduction_edge_in_hse06_ev": 2.24}, {"from_charge": "−2", "to_charge": "−1", "above_valence_edge_in_hse06_ev": 0.17, "below_conduction_edge_in_hse06_ev": 4.46}], "u_by_charge_in_hse06_ev": {"−1": -0.56}, "states_in_hse06": [{"charge": "+1", "unpaired_electrons": 1, "carriers": "some trapped elsewhere in the film", "lowest_of_the_charges_tried_at_fermi_levels": "below 0.88 eV", "formation_energy_in_r2scan_ev": 4.27, "correction_included_in_hse06_ev": 0.34, "bonds_of_the_added_Sn": "O at 1.92, O at 2.02, N at 2.02, O at 2.03 Å", "atoms_with_most_spin": [{"atom": "N40", "spin": 0.8, "from_the_added_atom_angstrom": 8.2, "bonds": "Si at 1.75, Hf at 2.25, Hf at 2.26 Å"}, {"atom": "N38", "spin": 0.12, "from_the_added_atom_angstrom": 6.1, "bonds": "Si at 1.70, Si at 1.70, Hf at 2.22 Å"}], "other_minima": [{"uncorrected_energy_over_this_in_hse06_ev": 0.21, "unpaired_electrons": 1}, {"uncorrected_energy_over_this_in_hse06_ev": 0.51, "unpaired_electrons": 1}], "unpaired_electrons_tried_in_either_method": [1], "starts": {"HSE06": 4, "r²SCAN": 15}, "largest_force_ev_per_angstrom": 0.03, "relaxed_positions_of_atoms_that_moved_over_0.15_angstrom": {"Hf6": [0.43, 8.6, 8.75], "Hf7": [5.07, 2.99, 7.01], "Hf9": [5.84, 2.78, 0.26], "Hf10": [8.09, 7.66, 9.66], "Hf12": [9.56, 10.88, 0.45], "Hf14": [4.48, 0.1, 8.8], "N21": [7.4, 2.72, 9.65], "N24": [4.72, 9.85, 9.97], "N28": [6.91, 11.53, 7.83], "N29": [8.75, 3.56, 5.19], "N31": [1.39, 2.78, 7.59], "N32": [9.46, 4.81, 0.31], "N33": [6.8, 4.15, 7.44], "N34": [4.34, 9.9, 7.28], "N38": [3.74, 7.11, 7.09], "N40": [1.62, 8.8, 6.84], "O43": [7.62, 5.21, 2.41], "O45": [8.64, 0.29, 9.86], "O49": [6.09, 3.61, 5.03], "O52": [8.27, 5.71, 9.08], "O54": [7.57, 6.96, 0.64], "O55": [7.25, 5.83, 5.17], "O56": [7.25, 2.33, 1.71], "O57": [4.5, 2.23, 8.76], "O58": [6.19, 4.68, 10.38], "O59": [2.48, 0.47, 9.29], "O63": [3.25, 2.73, 5.75], "O69": [10.9, 6.85, 7.73], "O70": [10.05, 1.18, 1.43], "O71": [3.64, 3.25, 0.15], "O73": [0.26, 10.65, 8.0], "O80": [0.61, 3.26, 4.99], "O83": [10.17, 3.54, 2.86], "O85": [9.91, 3.91, 8.3], "O86": [0.37, 10.5, 10.45], "Si95": [0.92, 0.17, 9.35], "Si96": [2.97, 9.77, 6.32], "Si102": [8.67, 5.84, 1.34], "Si105": [7.26, 1.08, 9.37], "Si106": [7.31, 4.34, 9.1], "Si109": [7.35, 4.37, 5.87], "Sn110": [6.74, 3.53, 3.12]}}, {"charge": "0", "unpaired_electrons": 0, "lowest_of_the_charges_tried_at_fermi_levels": "above 0.88 eV and below 1.49 eV", "formation_energy_in_r2scan_ev": 4.62, "bonds_of_the_added_Sn": "O at 1.91, N at 2.00, O at 2.02, O at 2.05 Å", "unpaired_electrons_tried_in_either_method": [0], "starts": {"HSE06": 2, "r²SCAN": 15}, "largest_force_ev_per_angstrom": 0.03, "relaxed_positions_of_atoms_that_moved_over_0.15_angstrom": {"Hf7": [5.12, 2.97, 7.05], "Hf9": [5.79, 2.88, 0.21], "Hf12": [9.5, 10.89, 0.46], "Hf14": [4.4, 0.09, 8.85], "N21": [7.41, 2.74, 9.59], "N28": [6.91, 11.54, 7.79], "N29": [8.74, 3.53, 5.05], "N33": [6.99, 4.02, 7.29], "N34": [4.17, 9.88, 7.39], "O43": [7.58, 5.2, 2.37], "O45": [8.62, 0.29, 9.83], "O49": [6.06, 3.58, 4.97], "O52": [8.32, 5.69, 8.99], "O55": [7.21, 5.83, 5.12], "O56": [7.26, 2.33, 1.62], "O57": [4.49, 2.23, 8.79], "O58": [6.0, 4.69, 10.6], "O59": [2.42, 0.57, 9.35], "O71": [3.58, 3.24, 0.18], "O80": [0.61, 3.3, 5.0], "O86": [0.34, 10.55, 10.52], "Si106": [7.95, 4.09, 8.7], "Si109": [7.35, 4.34, 5.71], "Sn110": [6.74, 3.47, 3.06]}}, {"charge": "−1", "unpaired_electrons": 1, "carriers": "on or beside the defect", "formation_energy_in_r2scan_ev": 5.82, "correction_included_in_hse06_ev": -0.1, "bonds_of_the_added_Sn": "O at 2.05, N at 2.06, O at 2.08 Å", "atoms_with_most_spin": [{"atom": "Sn110", "spin": 0.45}, {"atom": "N22", "spin": 0.15, "from_the_added_atom_angstrom": 2.1, "bonds": "Sn at 2.06, Hf at 2.13, Hf at 2.16, Hf at 2.26 Å"}, {"atom": "O56", "spin": 0.13, "from_the_added_atom_angstrom": 2.1, "bonds": "Sn at 2.05, Hf at 2.21, Hf at 2.27 Å"}], "unpaired_electrons_tried_in_either_method": [1], "starts": {"HSE06": 1, "r²SCAN": 13}, "largest_force_ev_per_angstrom": 0.044, "relaxed_positions_of_atoms_that_moved_over_0.15_angstrom": {"Hf1": [5.75, 5.83, 1.07], "Hf2": [10.87, 3.77, 1.1], "Hf3": [9.64, 10.37, 4.06], "Hf5": [0.7, 1.5, 3.31], "Hf7": [5.28, 2.95, 7.24], "Hf8": [9.11, 10.73, 7.76], "Hf9": [5.67, 2.69, -0.15], "Hf10": [8.03, 7.72, 9.57], "Hf11": [2.68, 6.73, -0.04], "Hf12": [9.04, 11.79, 0.7], "Hf14": [3.9, -0.02, 9.32], "Hf15": [10.51, 5.34, 9.29], "Hf17": [3.52, 3.0, 2.28], "N21": [6.83, 2.5, 8.9], "N22": [5.45, 3.84, 1.78], "N24": [4.43, 9.71, 10.38], "N27": [10.48, 7.24, 10.25], "N28": [7.07, 11.15, 7.56], "N29": [8.75, 3.61, 5.31], "N30": [5.85, 0.46, 10.24], "N31": [0.99, 3.12, 7.65], "N32": [9.46, 4.89, 0.19], "N33": [6.8, 4.45, 7.33], "N34": [3.83, 9.95, 7.74], "N35": [10.22, 5.98, 4.74], "N37": [9.92, 1.11, 4.39], "N39": [10.81, 8.55, 4.13], "O42": [4.59, 6.67, 10.46], "O45": [8.44, 0.32, 9.74], "O46": [7.33, 9.54, 0.08], "O49": [5.89, 3.45, 5.26], "O51": [7.38, 10.21, 4.03], "O52": [8.34, 5.82, 8.94], "O53": [10.56, 1.5, 9.32], "O55": [7.17, 5.69, 4.82], "O56": [7.47, 1.99, 1.02], "O57": [4.2, 2.05, 8.96], "O58": [6.49, 4.48, 10.27], "O59": [2.12, 0.74, 9.96], "O61": [2.32, 8.15, 9.63], "O63": [3.02, 2.58, 6.05], "O64": [1.13, 5.75, 1.08], "O70": [10.21, 1.82, 1.58], "O71": [3.61, 3.48, 0.18], "O72": [1.61, 2.76, 1.91], "O73": [0.37, 10.54, 8.51], "O74": [8.98, 10.32, 2.06], "O75": [4.35, 1.22, 1.76], "O78": [3.83, 6.34, 1.9], "O79": [3.62, 8.88, 5.26], "O80": [0.6, 3.42, 4.94], "O82": [9.17, 10.2, 5.95], "O83": [10.0, 4.03, 2.92], "O84": [3.03, 4.48, 3.54], "O85": [9.29, 3.69, 8.53], "O86": [-0.14, 10.93, 11.0], "O87": [1.33, 8.21, 1.38], "O89": [0.69, 10.85, 3.14], "Si92": [3.31, 6.04, 3.45], "Si95": [0.6, 0.25, 9.84], "Si99": [11.01, 7.11, 0.95], "Si101": [10.37, 2.52, 8.09], "Si104": [5.89, 10.41, 0.12], "Si105": [7.03, 0.81, 9.04], "Si106": [7.55, 4.24, 8.84], "Si107": [10.09, 4.34, 4.49], "Si109": [7.17, 4.34, 5.72], "Sn110": [7.2, 3.19, 2.66]}}, {"charge": "−2", "unpaired_electrons": 0, "carriers": "on or beside the defect", "lowest_of_the_charges_tried_at_fermi_levels": "above 1.49 eV", "formation_energy_in_r2scan_ev": 6.54, "correction_included_in_hse06_ev": -0.04, "bonds_of_the_added_Sn": "O at 2.19, N at 2.19, O at 2.21 Å", "unpaired_electrons_tried_in_either_method": [0, 2], "starts": {"HSE06": 1, "r²SCAN": 18}, "largest_force_ev_per_angstrom": 0.021, "relaxed_positions_of_atoms_that_moved_over_0.15_angstrom": {"Hf1": [5.73, 5.64, 0.87], "Hf2": [10.75, 3.73, 1.04], "Hf3": [9.72, 10.35, 4.04], "Hf4": [1.73, 9.05, 3.03], "Hf5": [0.67, 1.52, 3.27], "Hf6": [0.6, 8.37, 8.63], "Hf7": [5.29, 2.98, 7.15], "Hf8": [9.21, 10.67, 7.7], "Hf9": [5.92, 2.56, -0.28], "Hf10": [8.01, 7.71, 9.52], "Hf11": [2.68, 6.37, -0.02], "Hf12": [9.01, 11.71, 0.63], "Hf13": [0.96, 6.97, 5.77], "Hf14": [3.84, -0.01, 9.52], "Hf15": [10.46, 5.36, 9.24], "Hf16": [6.35, 11.13, 5.58], "Hf17": [3.46, 3.13, 2.14], "Hf18": [4.36, 8.26, 9.05], "N21": [6.85, 2.37, 8.68], "N22": [5.4, 3.68, 1.46], "N23": [2.07, 5.46, 9.06], "N24": [4.37, 9.69, 10.54], "N25": [9.62, 7.0, 2.0], "N27": [10.42, 7.23, 10.21], "N28": [7.14, 10.98, 7.44], "N29": [8.8, 3.61, 5.34], "N30": [5.89, 0.34, 10.1], "N31": [0.99, 3.09, 7.62], "N32": [9.39, 4.91, 0.16], "N33": [6.79, 4.48, 7.25], "N34": [3.7, 10.02, 7.94], "N36": [5.87, 10.64, 1.82], "N37": [9.9, 1.1, 4.36], "N38": [4.01, 6.97, 7.31], "N39": [10.89, 8.51, 4.06], "O41": [6.23, 7.93, 5.7], "O42": [4.56, 6.55, 10.37], "O43": [7.44, 5.14, 2.07], "O45": [8.44, 0.21, 9.65], "O46": [7.34, 9.53, 0.13], "O48": [4.56, 6.46, 4.63], "O49": [5.86, 3.48, 5.23], "O50": [6.28, 7.6, 2.97], "O51": [7.4, 10.25, 4.1], "O52": [8.35, 5.83, 8.83], "O53": [10.51, 1.44, 9.27], "O55": [7.26, 5.68, 4.74], "O56": [7.55, 1.92, 0.79], "O57": [4.16, 2.14, 9.34], "O58": [6.57, 4.39, 10.09], "O59": [2.04, 0.82, 10.04], "O60": [0.56, 3.65, 10.13], "O61": [2.31, 7.96, 9.7], "O63": [3.04, 2.6, 6.02], "O64": [1.01, 5.73, 1.11], "O66": [6.33, 8.13, 8.76], "O68": [3.32, 10.13, 2.59], "O69": [10.89, 6.68, 7.56], "O70": [10.18, 1.75, 1.51], "O71": [3.15, 4.22, 0.27], "O72": [1.54, 2.8, 1.87], "O73": [0.45, 10.5, 8.51], "O74": [8.99, 10.29, 2.07], "O75": [4.13, 1.23, 1.64], "O76": [9.29, 8.85, 8.48], "O78": [3.98, 6.37, 1.93], "O79": [3.92, 8.99, 5.47], "O80": [0.62, 3.4, 4.9], "O81": [4.74, 11.72, 4.08], "O82": [9.46, 10.1, 5.94], "O83": [9.98, 3.97, 2.9], "O84": [3.17, 4.52, 3.52], "O85": [9.26, 3.66, 8.47], "O86": [-0.16, 10.85, 10.96], "O88": [2.27, 7.15, 3.85], "O89": [0.71, 10.86, 3.1], "Si92": [3.47, 6.09, 3.48], "Si94": [4.62, 7.55, 5.86], "Si95": [0.57, 0.22, 9.83], "Si101": [10.37, 2.5, 8.06], "Si104": [5.9, 10.39, 0.13], "Si105": [7.05, 0.67, 8.88], "Si106": [7.59, 4.23, 8.71], "Si107": [10.1, 4.31, 4.46], "Si109": [7.2, 4.34, 5.65], "Sn110": [7.14, 3.02, 2.63]}}]}